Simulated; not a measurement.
{"formula": "Ti2AuZn2", "space_group": "P4/mbm", "property": "Mössbauer parameters", "of": {"nucleus": "197Au"}, "method": {"name": "r²SCAN", "program": "dft", "known_error": "Those of linear gold(I) were 11 to 38% too small, and those of square-planar gold(III) up to 1.9 mm/s off, most of all where the measured one is near zero. These runs use the DFT code's usual PAW data, as the ground state did."}, "notes": ["The hyperfine field rests on the calculated magnetic order, leaves out its orbital and dipolar parts, which can be as large, and isn't given as a value. It has hardly been tested at this nucleus, and may be several times off.", "Spin–orbit coupling is left out, which can move the gradients at and beside Au. In our tests it moved some heavy elements' by next to nothing, and Bi's in Bi₂Se₃ by over half.", "The gradients are those of the magnetic state, whose order, uneven filling of the orbitals or slight distortion can give a site a gradient or an asymmetry that the structure's symmetry forbids.", "The line was fitted to shifts from −1.47 to +2.45 mm/s, so one outside that range may be further off."], "caution": "The crystal's structure or ground state is in some doubt; see the notes after the results.", "structure": {"cell": {"a": 6.62, "c": 3.596}, "sites": [["Ti", "4g", 0.1673, 0.6673, 0], ["Au", "2b", 0, 0, 0.5], ["Zn", "4h", 0.3695, 0.8695, 0.5]], "relaxed_in": "r²SCAN", "starting_structure": "a calculated one from the Alexandria database"}, "values": {"sites": {"Au": {"isomer_shift_mm_per_s": null, "quadrupole_splitting_mm_per_s": 2.3, "Vzz_1e21_V_per_m2": 21.7, "asymmetry": 0, "Vzz_axis": "along c", "contact_hyperfine_field_T": null}}}, "ground_state": {"method": "r²SCAN", "program": "dft", "energy_above_hull_meV_per_atom": 103, "magnetic_order": "antiferromagnetic", "kind_of_order_is_decided_in_this_method": false}, "notes_on_the_results": {"notes": ["The parameters are for atoms at rest. Velocities are for the γ ray of 77.3 keV. The splitting has the sign of eQVzz, for the ground level's tabulated quadrupole moment Q of +547 mb (Stone, IAEA, INDC(NDS)-0833, 2021).", "At Au the isomer shift comes out as +3.23 to +3.28 mm/s.", "At Au the calculation gives a contact hyperfine field of size 0.0 to 25.2 T.", "By Löwdin's projections in the DFT code, Au's d orbitals hold 9.63 electrons, and dxy + dx²−y² − (dxz + dyz)/2 − dz² is −0.05, with z along the axis of Vzz. These counts move charge from anions to cations, so they compare only between sites with like neighbours, and to about 0.03 electron. A positive imbalance makes Vzz more positive, but uneven p orbitals, which aren't counted, often outweigh it.", "The isomer shift is against a source in Pt, from the density at the nucleus by a straight line that is fitted to the measured shifts of 12 sites. It misses those by nearly a fifth of their range, so the shift isn't given as a value.", "The remaining notes are on the crystal's structure and ground state.", "The magnetic order is undecided, since the lowest states are too close to rank with confidence. Only some starts reach its moments, and DFT often gives such a metal moments that the real one lacks, so this one's may not be real."]}, "run_times": {"this_property": ["r²SCAN single point with electric field gradients (20 atoms, 576 k-points, spin-polarised): 2.7 min on 16 vCPUs (Intel Xeon).", "r²SCAN single point with electric field gradients on a coarser k-mesh as a check (20 atoms, 288 k-points, spin-polarised): 2.0 min on 16 vCPUs (Intel Xeon).", "r²SCAN single point (20 atoms, 288 k-points, spin-polarised): 42 s on 16 vCPUs (AMD EPYC).", "Together these used 86 vCPU-minutes."]}}